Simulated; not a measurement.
{"formula": "C4H4CuN3O3", "space_group": "Pnma", "property": "Bader charges", "method": {"name": "r²SCAN+rVV10, with Bader's analysis of the density", "program": "our DFT code", "known_error": "In our tests on over 100 crystals, our DFT code's and VASP's mean charges of an element differed by 0.01 e in the median, and by about 0.3 e at most, in perchlorates, where our DFT code's match a calculation with all the electrons."}, "notes": ["Sites are numbered by element in the order of the structure's list, and are given only where an element's atoms differ by 0.05 e or more.", "A Bader charge is not an oxidation state: in a salt it's usually smaller, and in an alloy it also counts how the atoms share the space.", "Our own script averages the atoms' charges, and gives any maximum of the density on a bond between two like atoms of a non-metal or metalloid to those atoms.", "The remaining notes are on the crystal's structure and ground state.", "r²SCAN+rVV10 puts Cu's and Ag's filled d levels too high, so such a compound's gap is typically 0.6 to 1.1 eV too narrow, and can close."], "structure": {"cell": {"a": 8.135, "b": 6.48, "c": 11.394}, "sites": [["Cu", "4c", 0.0748, 0.25, 0.1603], ["C", "8d", 0.0815, 0.1436, 0.8406], ["C", "8d", 0.1801, 0.6437, 0.0856], ["O", "4c", 0.118, 0.25, 0.3537], ["O", "4c", 0.3569, 0.25, 0.1812], ["O", "4c", 0.4447, 0.25, 0.0002], ["N", "4c", 0.4728, 0.25, 0.1068], ["N", "8d", 0.0523, 0.5341, 0.1276], ["H", "8d", 0.1889, 0.0567, 0.814], ["H", "8d", 0.215, 0.0597, 0.5524]], "relaxed_in": "r²SCAN+rVV10", "starting_structure": "a measured one from the Crystallography Open Database"}, "values": {"mean_charges_e": {"Cu": 0.84, "C": 0.52, "O": -0.57, "N": -0.58, "H": 0.13}, "charges_of_unlike_sites_e": {"O1": -0.58, "O2": -0.61, "O3": -0.53, "N1": 0.87, "N2": -1.3}, "mean_basin_volumes_Å3": {"Cu": 13.5, "C": 9.6, "O": 14.9, "N": 10.2, "H": 5.3}}, "ground_state": {"method": "r²SCAN+rVV10", "program": "our DFT code", "energy_above_hull_meV_per_atom": 481, "magnetic_order": "none"}, "notes_on_the_results": {"notes": ["The remaining notes are on the crystal's structure and ground state.", "Its volume ends 5% smaller than in the measured structure from which it began. The calculation leaves out thermal and zero-point expansion."]}, "run_times": {"this_property": ["Our DFT code, r²SCAN+rVV10 single point with Bader charges (60 atoms, 72 k-points): 40 s on 16 vCPUs (AMD EPYC)."]}}